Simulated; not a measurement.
{"formula": "CsK2CdCl5", "space_group": "Immm", "property": "relaxed structure and formation energy", "method": {"name": "r²SCAN+rVV10", "program": "dft"}, "notes": ["A learned potential took the relaxation's first steps, and DFT finished it. No distortion of lower symmetry was looked for, except any that an order of spins or orbitals brings, so the crystal may be unstable against one.", "The hull is built from a list of measured and predicted phases of these elements, in the same method. Most of those were relaxed by a learned potential and then loosely by DFT, which in a few left the potential's cell as it was.", "A label such as Cl1 counts that element's sites, in the structure's order.", "The formation energy is relative to bcc Cs, bcc K, hcp Cd and Cl₂ molecules.", "Our list of phases has no other structure of this formula, so none was compared.", "The gap of a halide in r²SCAN+rVV10 is typically 25 to 35% too narrow, by our tests."], "values": {"formation_energy_eV_per_atom": -2.035, "energy_above_hull_meV_per_atom": 19, "cohesive_energy_eV_per_atom": 3.2, "band_gap_eV": 4.31, "gap_is_direct": false, "least_direct_gap_eV": 4.33, "density_g_per_cm3": 3.0, "volume_Å3_per_atom": 30.85, "magnetic_order": "none", "dimensions_of_bonding": 3, "is_polar": false, "nearest_neighbours_Å": {"Cd–Cl": 2.54, "K–Cl": 3.04, "Cs–Cl": 3.71}, "neighbours": {"Cs": "10 Cl at 3.71 Å", "K": "7 Cl (1 at 3.04, 2 at 3.06 and 4 at 3.31 Å)", "Cd": "6 Cl (2 at 2.54 and 4 at 2.64 Å) [CdCl₆ octahedron, angles 86 to 94°]", "Cl1": "2 Cd at 2.54 Å (180° apart), 2 K at 3.04 Å and 2 Cs at 3.71 Å", "Cl2": "1 Cd at 2.64 Å, 3 K (1 at 3.06 and 2 at 3.31 Å) and 2 Cs at 3.71 Å"}, "shortest_distances_of_other_pairs_Å": {"K–Cd": 3.96}, "lowest_mixture_of_other_formulas": [{"formula": "K4CdCl6", "space_group": "R-3c", "share_of_atoms": 0.56, "formation_energy_eV_per_atom": -2.081, "structure_is_from": "the Materials Project"}, {"formula": "Cs4Cd3Cl10", "space_group": "I4/mmm", "share_of_atoms": 0.236, "formation_energy_eV_per_atom": -1.925, "structure_is_from": "Alexandria"}, {"formula": "Cs3KCdCl6", "space_group": "R-3c", "share_of_atoms": 0.204, "formation_energy_eV_per_atom": -2.127, "structure_is_by_analogy": true}], "energy_above_that_mixture_meV_per_atom": 19}, "structure": {"cell": {"a": 5.079, "b": 7.429, "c": 14.717}, "sites": [["Cs", "2a", 0, 0, 0], ["K", "4j", 0.5, 0, 0.2932], ["Cd", "2c", 0.5, 0.5, 0], ["Cl", "2d", 0.5, 0, 0.5], ["Cl", "8l", 0, 0.2429, 0.3694]], "relaxed_in": "r²SCAN+rVV10", "before_relaxation": {"source": "a calculated one from the Alexandria database", "space_group": "Immm", "cell": {"a": 5.218, "b": 7.601, "c": 14.991}, "sites": [["Cs", "2a", 0, 0, 0], ["K", "4j", 0.5, 0, 0.293], ["Cd", "2c", 0.5, 0.5, 0], ["Cl", "2d", 0.5, 0, 0.5], ["Cl", "8l", 0, 0.2407, 0.37]]}}, "notes_on_the_results": {"notes": ["Through its 6 Cl, Cd shares corners with 2 Cd (Cd–Cl–Cd 180°). That count leaves out Cs and K.", "No moments survive from a start with parallel spins.", "The band gap is indirect, from the zone-boundary point k = (0, 0, 1) to Γ. The least direct gap lies at Γ. Here k is in the reciprocal axes of the conventional cell."], "on_the_method": {"known_error": "On compounds with a large volume per atom in our tests, it missed measured formation enthalpies by 0.06 eV per atom and volumes by 1.7% on average. Its competing phases and elements may have used any of our builds. Put on one zero, their energies agreed within 0.13 meV per atom in nine of ten, but about one magnetic run in fifty ended in another state."}}, "run_times": {"relaxation_and_ground_state": ["The learned potential PET-MAD, first guess at the structure, which DFT may not use (9 atoms): 16 s on 4 vCPUs (AMD EPYC).", "r²SCAN+rVV10 single point, 2 runs (9 atoms): 14 s (45 k-points, spin-polarised) and 22 s (135 k-points) on 4 vCPUs (Intel Xeon).", "r²SCAN+rVV10 relaxation (9 atoms, 45 k-points, 5 steps): 17 s on 4 vCPUs (Intel Xeon).", "r²SCAN+rVV10 single point with band energies, 2 runs (9 atoms, 45 k-points): 11 s (bands at 11 k-points) and 17 s (bands at 43 k-points) on 4 vCPUs (Intel Xeon).", "Together these used 6.5 vCPU-minutes."]}}